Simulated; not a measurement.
{"formula": "Ca2CuZn3Ga4", "space_group": "P-4m2", "property": "orbital make-up of the electronic states", "method": {"name": "r²SCAN, with Löwdin's projections of the states", "program": "our DFT code", "known_error": "In our tests on 61 crystals, our DFT code and VASP agreed within 0.05 eV on a centre and 1 point on a share nine times in ten, but another choice of orbitals often changes a share by 10 to 60% of itself, and typically moves a centre by 0.1 eV, or by 0.3 for an early metal's d and 0.7 for a metal's p."}, "notes": ["Our DFT code projects the states on free atoms' orbitals, made orthogonal by Löwdin's method, and our own script averages over energy, so counts and shares are approximate.", "A shell's centre is the mean energy of the middle 80% of its filled states, over all its element's atoms, and its marks are the means around their 10% and 90% points. Its count includes its share of the bonds, so a formally empty shell has one too.", "In our tests against measurement (in arXiv:1505.05245 and arXiv:2007.11150), r²SCAN put the d states of Zn and Cd 1.6 to 3.2 eV too high.", "Energies are from the Fermi level, and states are counted down to −12 eV, or −17 for Zn 3d, Ga 4s and Ga 4p. A shell may have gaps between its marks, so its centre is a mean and needn't be a level. Weight in a distant band can pull a mark far out, and the centre too.", "Densities of states are of both spins, and are converged to about 5%, except beside narrow peaks and in dips. Those at the Fermi level are averaged over about 0.1 eV, so beside a steep edge they take in its tail.", "The rest of the states lies in shells that aren't named, such as most elements' outer s, or in no orbital, as between the atoms. Most metals' empty p shells aren't projected on, so their neighbours' counts and shares take in part of that weight.", "The empty d shell of Ca is projected on for the shares, and not for the counts.", "The d shell of Ca is wide enough to take in part of the neighbours' states, so its weight at the Fermi level can be too high."], "values": {"filled_shells": {"Cu 3d": {"electrons_per_atom": 9.7, "centre_eV": -3.13, "lower_mark_eV": -3.7, "upper_mark_eV": -2.3}, "Zn 3d": {"electrons_per_atom": 9.9, "centre_eV": -7.59, "lower_mark_eV": -7.9, "upper_mark_eV": -7.2}, "Ga 4s": {"electrons_per_atom": 1.5, "centre_eV": -6.35, "lower_mark_eV": -9.2, "upper_mark_eV": -2.0}, "Ga 4p": {"electrons_per_atom": 3.0, "centre_eV": -2.68, "lower_mark_eV": -7.0, "upper_mark_eV": -0.5}}, "states_at_the_fermi_level_per_eV_per_atom": 0.37, "mean_states_per_eV_per_atom_in_ranges_from_the_fermi_level": {"−1.5 to 0 eV": 0.41, "−0.3 to 0 eV": 0.39, "0 to 0.3 eV": 0.35, "0 to 1.5 eV": 0.28}, "shares_at_the_fermi_level_percent": {"Ga 4p": 55, "Ca 3d": 21, "Ga 4s": 6, "Cu 3d": 4, "Zn 3d": 1, "the rest": 13}, "states_at_the_fermi_level_per_eV_per_atom_of_its_element": {"Ca 3d": 0.39, "Cu 3d": 0.14, "Zn 3d": 0.015, "Ga 4s": 0.053, "Ga 4p": 0.51}}, "structure": {"cell": {"a": 4.163, "c": 10.674}, "sites": [["Ca", "2g", 0, 0.5, 0.243], ["Cu", "1a", 0, 0, 0], ["Zn", "1b", 0.5, 0.5, 0], ["Zn", "2g", 0, 0.5, 0.6409], ["Ga", "1c", 0.5, 0.5, 0.5], ["Ga", "1d", 0, 0, 0.5], ["Ga", "2g", 0, 0.5, 0.8728]], "relaxed_in": "r²SCAN", "starting_structure": "a calculated one from the Alexandria database"}, "ground_state": {"method": "r²SCAN", "program": "our DFT code", "energy_above_hull_meV_per_atom": 44, "magnetic_order": "none"}, "notes_on_the_results": {"notes": ["Within 1.5 eV of the Fermi level the density of states, per eV and atom and averaged over about 0.1 eV, is highest (0.48) at −0.70 eV. Within 1.5 eV of the Fermi level it is lowest (0.18) at +1.40 eV."]}, "run_times": {"this_property": ["Our DFT code, r²SCAN single point with density of states, 2 runs (10 atoms, 324 k-points, 1,536-point k-mesh for the density of states): 24 to 30 s each on 16 vCPUs (AMD EPYC).", "Of these, the runs added for the analysis of the shells (methods run: r²SCAN) used 6.4 vCPU-minutes.", "Of these, the runs added for the analysis of the Fermi level (methods run: r²SCAN) used 8.0 vCPU-minutes.", "A calculation may also rest on runs that weren't added for it."]}}